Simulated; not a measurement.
{"formula": "Ag3PSe4", "space_group": "I-42m", "property": "Bader charges", "method": {"name": "r²SCAN+rVV10, with Bader's analysis of the density", "program": "our DFT code", "known_error": "In our tests on over 100 crystals, our DFT code's and VASP's mean charges of an element differed by 0.01 e in the median, and by about 0.3 e at most, in perchlorates, where our DFT code's match a calculation with all the electrons."}, "notes": ["A Bader charge is not an oxidation state: in a salt it's usually smaller, and in an alloy it also counts how the atoms share the space.", "Our own script averages the atoms' charges, and gives any maximum of the density on a bond between two like atoms of a non-metal or metalloid to those atoms.", "The remaining notes are on the crystal's structure and ground state.", "r²SCAN+rVV10 puts Cu's and Ag's filled d levels too high, so such a compound's gap is typically 0.6 to 1.1 eV too narrow, and can close."], "values": {"mean_charges_e": {"Ag": 0.35, "P": 0.54, "Se": -0.39}, "mean_basin_volumes_Å3": {"Ag": 23.3, "P": 15.6, "Se": 28.0}}, "structure": {"cell": {"a": 5.931, "c": 11.221}, "sites": [["Ag", "2a", 0, 0, 0], ["Ag", "4d", 0, 0.5, 0.25], ["P", "2b", 0, 0, 0.5], ["Se", "8i", 0.2183, 0.2183, 0.386]], "relaxed_in": "r²SCAN+rVV10", "starting_structure": "a calculated one from the Open Quantum Materials Database"}, "ground_state": {"method": "r²SCAN+rVV10", "program": "our DFT code", "energy_above_hull_meV_per_atom": 41, "magnetic_order": "none"}, "notes_on_the_results": {"notes": ["The remaining notes are on the crystal's structure and ground state.", "Another structure of this formula, one from the Materials Project in space group Pmn2_1, lies 26 meV per atom below the crystal."]}, "run_times": {"this_property": ["Our DFT code, r²SCAN+rVV10 single point with Bader charges (8 atoms, 200 k-points): 26 s on 4 vCPUs (AMD EPYC)."]}}